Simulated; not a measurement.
{"material": "amorphous SiO₂/largely crystalline HfO₂ with an oxide layer of 50% Al and 50% La", "family": "dipole layers between amorphous silica and largely crystalline hafnia", "design": {"dopant": "Al", "codopant": "La", "share": 50}, "added_cations_1e14_per_cm2": {"Al": 3.63, "La": 3.63}, "method": "Learned potentials made this structure. NEP89 quenched the two films, and PET-MAD relaxed them, and then, with every mass set to 25 u, melted the middle of the stack at 5000 K, held it at 3200 K for 4.5 ps, cooled it to 1400 K in 9 ps and then to 100 K, and relaxed it. r²SCAN at 500 eV (PAW, Γ point, dipole correction) then relaxed it for up to 12 steps, towards 0.12 eV/Å. Atoms tagged 0 stayed where the potentials put them, and those tagged 2 moved as one body. The undoped stacks' and crystalline oxides' values were calculated beforehand in the DFT code, with the same PAW files. A threshold shift is the vacuum step of a blank, which is the same stack with a layer of HfO₂, less this stack's.", "check_against_measurements": "This method missed its check: for six elements, differences between mean shifts were 0.32 V off, where 0.25 was allowed and predicting no change gives 0.44. That supports a large change's direction, and not its size. The other quantities are unchecked. Measured with Al alone, in other stacks: +40 mV for each 10¹⁴/cm² (Suarez-Segovia et al., IEEE Electron Device Letters), and +0.12 V for 0.56 nm of its oxide (Zheng et al., IEEE Transactions on Electron Devices, 2022).", "limits": "There is no silicon channel, gate metal or fixed charge, and the layer was put at the interface by hand. The potentials have no explicit long-range electrostatics. PET-MAD's energies favour large dipoles more than r²SCAN's do, so it probably exaggerates differences between layers. The slab's free faces can set its gap. The melt's height is fixed by an assumed volume for each oxide, which the added thickness mostly repeats.", "note": "This is one small glass. Its step scatters from glass to glass by 0.6 to 1.2 V, depending on the layer, so only the mean of many is a prediction. A state's shares are as the DFT code divides it among the atoms, and another division would give other shares.", "zero_of_the_shifts": "The blank only adds HfO₂ to HfO₂, which should shift nothing, yet its vacuum step lies 0.26 ± 0.05 V from that of the stack with no layer, for an unknown cause. So the zero of these shifts is unsure by about that much, and those from the blank were mostly more negative than the measured ones.", "threshold_shift_of_all_cells_V": {"mean": -0.405, "standard_error": 0.08, "cells": 128, "mean_from_the_stack_with_no_layer": -0.14}, "r2SCAN": {"vacuum_step_hafnia_less_silica_eV": -0.773, "slab_gap_eV": 3.498, "highest_filled_state_shares": {"Si": 0.03, "O": 0.94, "Hf": 0.0, "La": 0.0, "Al": 0.02}, "lowest_empty_state_shares": {"Si": 0.42, "O": 0.57, "Hf": 0.0, "La": 0.01, "Al": 0.0}, "threshold_shift_V": -1.006, "largest_force_left_eV_per_angstrom": 0.17, "dopants": {"Al": {"effective_coordination_number": 3.93, "oxygen_bond_angstrom": 1.764, "share_of_its_oxygens_on_Si": 0.38, "share_of_its_oxygens_on_Hf": 0.54}, "La": {"effective_coordination_number": 4.98, "oxygen_bond_angstrom": 2.408, "share_of_its_oxygens_on_Si": 0.15, "share_of_its_oxygens_on_Hf": 0.7}}, "Si_O_Si_bridges": 46, "oxygens_on_one_Si": 5, "O_O_bonds": 0}, "structure_from_the_learned_potentials": {"cell_angstrom": [10.5, 10.5, 29.0], "elements": "Si O O Si O O O O O O O O O O Si O O O O Si O Si O Si O O O Si O O Si O Si Si O O O O O Si O O Si Si Si Si Si O O O O O O Si Si O O O Si Si Si Si O O O O O O Si Si O O O O O Hf O O Hf Hf O O O Hf Hf O Hf O Hf O O Hf O O O O O O O O O O Hf Hf O Hf O Hf Hf Hf O O Hf O O O O O O O O Hf O O O O O O Hf O O Hf O Hf Hf O Hf O Hf Hf Hf O O O O O O La O La Al Al O O O Al Al O O La La O O O", "tags": "01100000110010110111111101010010011001101110101111100110110000110000011012222112121222122211122222122121112111112111221112112121122211112221212211111111111111111111", "positions_angstrom": [[5.218, 5.362, 7.943], [0.985, 5.871, 11.585], [8.826, 3.618, 9.2], [4.324, 3.213, 6.054], [1.137, 1.319, 5.87], [6.629, 0.207, 6.073], [0.399, 10.289, 8.024], [4.559, 6.758, 7.384], [3.059, 3.509, 9.931], [4.618, 9.921, 10.763], [2.836, 3.386, 5.412], [2.194, 7.564, 6.6], [0.785, 8.079, 9.92], [7.838, 1.337, 8.19], [2.691, 2.402, 8.921], [9.422, 6.148, 9.946], [4.456, 1.588, 6.183], [9.04, 9.198, 9.788], [5.985, 7.648, 13.997], [9.827, 1.144, 11.854], [5.476, 5.519, 9.512], [4.107, 10.116, 9.333], [2.952, 0.889, 9.127], [6.449, 3.27, 12.102], [0.028, 6.51, 5.452], [9.304, 10.191, 12.283], [10.154, 7.907, 7.605], [0.021, 6.942, 10.868], [5.563, 3.87, 5.178], [4.366, 4.037, 7.477], [1.967, 2.122, 12.606], [4.326, 9.26, 6.232], [7.028, 4.199, 5.88], [9.794, 4.874, 9.038], [9.604, 7.709, 11.958], [3.38, 8.829, 8.596], [7.637, 2.713, 6.088], [5.148, 7.173, 11.68], [5.871, 1.955, 12.893], [1.472, 2.885, 6.149], [3.232, 5.73, 10.901], [7.178, 8.768, 11.78], [5.793, 8.415, 12.571], [0.607, 7.782, 6.282], [1.962, 4.702, 10.694], [0.201, 0.11, 6.403], [8.714, 8.967, 11.406], [5.267, 4.419, 11.869], [1.513, 2.648, 14.089], [9.422, 2.195, 12.968], [4.697, 1.135, 14.979], [1.792, 2.91, 7.74], [9.182, 0.542, 6.092], [4.844, 5.747, 10.991], [8.126, 2.225, 9.571], [9.522, 5.233, 7.501], [6.952, 2.673, 10.636], [0.967, 1.169, 11.779], [10.381, 8.952, 8.837], [7.81, 1.194, 6.588], [5.103, 0.162, 6.625], [3.623, 8.076, 7.171], [0.84, 4.538, 9.474], [9.26, 1.414, 10.378], [5.194, 0.178, 8.232], [0.514, 9.245, 5.568], [6.644, 5.122, 7.175], [0.252, 3.848, 5.676], [9.777, 5.136, 5.914], [4.762, 0.838, 13.326], [3.372, 1.382, 12.696], [8.309, 4.967, 5.192], [0.172, 5.016, 20.113], [5.448, 8.523, 21.997], [5.449, 5.804, 21.812], [1.951, 7.059, 23.394], [1.95, 5.805, 21.812], [5.445, 1.95, 17.314], [0.356, 8.816, 18.336], [5.446, 1.803, 23.386], [7.875, 6.045, 15.227], [3.696, 0.51, 23.751], [5.49, 4.477, 18.179], [7.197, 9.641, 22.283], [0.198, 4.396, 22.3], [1.945, 3.278, 22.004], [5.375, 0.63, 19.675], [7.194, 2.95, 23.82], [8.945, 1.803, 23.388], [8.948, 3.282, 22.007], [7.399, 0.638, 15.345], [3.783, 3.436, 17.495], [7.146, 9.866, 20.086], [7.197, 8.205, 23.816], [1.941, 0.555, 21.799], [8.952, 5.809, 21.819], [8.944, 0.556, 21.8], [1.95, 8.525, 21.996], [7.908, 8.591, 16.228], [0.195, 2.95, 23.822], [5.446, 0.552, 21.798], [8.809, 4.56, 18.017], [3.698, 4.393, 22.293], [2.073, 0.721, 19.736], [8.866, 9.872, 18.24], [5.384, 5.782, 19.709], [3.699, 8.207, 23.815], [2.094, 5.719, 19.641], [7.182, 3.312, 18.132], [8.827, 5.809, 19.631], [0.23, 9.788, 20.145], [3.716, 4.586, 20.253], [5.448, 7.057, 23.395], [3.827, 6.859, 19.114], [3.715, 9.992, 20.263], [7.231, 4.553, 20.117], [7.194, 0.509, 23.755], [3.701, 5.762, 23.767], [3.45, 9.185, 15.857], [5.398, 9.897, 18.037], [3.703, 1.842, 19.254], [3.699, 9.642, 22.279], [3.824, 4.594, 15.882], [9.267, 7.357, 18.414], [7.199, 5.762, 23.773], [6.977, 7.071, 19.565], [8.949, 8.528, 22.005], [2.605, 1.965, 16.812], [8.843, 0.816, 19.645], [5.448, 3.277, 22.001], [0.206, 5.762, 23.776], [1.944, 1.803, 23.387], [1.387, 7.123, 18.286], [8.958, 0.027, 16.272], [7.067, 8.554, 18.208], [5.872, 7.321, 17.003], [0.2, 9.643, 22.281], [0.193, 0.508, 23.756], [8.951, 7.06, 23.401], [3.771, 0.268, 16.818], [7.197, 4.396, 22.298], [0.006, 9.019, 16.385], [3.696, 2.951, 23.816], [0.203, 8.206, 23.815], [1.603, 6.324, 15.25], [5.12, 9.797, 13.16], [1.933, 3.641, 11.982], [2.648, 4.938, 13.988], [8.644, 1.792, 17.739], [0.237, 3.002, 17.437], [6.218, 1.832, 15.667], [7.946, 4.361, 14.745], [7.45, 4.001, 13.117], [10.282, 1.379, 15.681], [2.108, 4.4, 18.132], [6.795, 7.411, 15.478], [10.268, 2.564, 14.406], [2.072, 10.076, 18.098], [7.054, 1.922, 19.678], [3.456, 7.168, 16.75], [9.964, 6.727, 15.999], [9.702, 4.067, 15.119], [0.259, 1.754, 19.424], [7.036, 3.383, 15.922]]}, "structure_after_r2SCAN": {"cell_angstrom": [10.5, 10.5, 29.0], "elements": "Si O O Si O O O O O O O O O O Si O O O O Si O Si O Si O O O Si O O Si O Si Si O O O O O Si O O Si Si Si Si Si O O O O O O Si Si O O O Si Si Si Si O O O O O O Si Si O O O O O Hf O O Hf Hf O O O Hf Hf O Hf O Hf O O Hf O O O O O O O O O O Hf Hf O Hf O Hf Hf Hf O O Hf O O O O O O O O Hf O O O O O O Hf O O Hf O Hf Hf O Hf O Hf Hf Hf O O O O O O La O La Al Al O O O Al Al O O La La O O O", "tags": "01100000110010110111111101010010011001101110101111100110110000110000011012222112121222122211122222122121112111112111221112112121122211112221212211111111111111111111", "positions_angstrom": [[5.218, 5.362, 7.943], [0.939, 5.936, 11.556], [9.061, 3.531, 9.204], [4.324, 3.213, 6.054], [1.137, 1.319, 5.87], [6.629, 0.207, 6.073], [0.399, 10.289, 8.024], [4.559, 6.758, 7.384], [3.09, 3.607, 9.866], [4.689, 9.653, 10.712], [2.836, 3.386, 5.412], [2.194, 7.564, 6.6], [0.753, 8.082, 9.931], [7.838, 1.337, 8.19], [2.732, 2.438, 8.926], [9.356, 6.12, 9.948], [4.456, 1.588, 6.183], [9.034, 9.22, 9.735], [5.743, 8.048, 13.656], [9.848, 1.111, 11.853], [5.425, 5.504, 9.494], [4.134, 10.08, 9.327], [3.063, 0.94, 9.262], [6.582, 3.493, 11.994], [0.028, 6.51, 5.452], [9.294, 10.174, 12.294], [10.154, 7.907, 7.605], [-0.072, 6.966, 10.854], [5.563, 3.87, 5.178], [4.366, 4.037, 7.477], [1.914, 2.222, 12.463], [4.326, 9.26, 6.232], [7.028, 4.199, 5.88], [9.843, 4.906, 9.018], [9.469, 7.723, 11.91], [3.38, 8.829, 8.596], [7.637, 2.713, 6.088], [5.127, 7.323, 11.425], [5.952, 2.315, 12.948], [1.472, 2.885, 6.149], [3.214, 5.724, 11.03], [7.091, 8.997, 11.537], [5.569, 8.8, 12.144], [0.607, 7.782, 6.282], [1.934, 4.786, 10.602], [0.201, 0.11, 6.403], [8.651, 9.028, 11.341], [5.355, 4.571, 11.83], [1.507, 2.8, 13.928], [9.422, 2.24, 12.872], [4.557, 1.514, 14.816], [1.792, 2.91, 7.74], [9.182, 0.542, 6.092], [4.838, 5.845, 10.967], [8.204, 2.219, 9.557], [9.522, 5.233, 7.501], [7.008, 2.753, 10.559], [0.991, 1.074, 11.81], [10.381, 8.952, 8.837], [7.81, 1.194, 6.588], [5.103, 0.162, 6.625], [3.623, 8.076, 7.171], [0.952, 4.808, 9.29], [9.266, 1.328, 10.368], [5.194, 0.178, 8.232], [0.514, 9.245, 5.568], [6.644, 5.122, 7.175], [0.252, 3.848, 5.676], [9.777, 5.136, 5.914], [4.756, 1.223, 13.208], [3.442, 1.761, 12.41], [8.309, 4.967, 5.192], [0.031, 5.382, 19.793], [5.303, 8.898, 21.71], [5.304, 6.179, 21.526], [1.806, 7.434, 23.107], [1.805, 6.18, 21.526], [5.382, 2.403, 17.049], [0.241, 9.203, 18.06], [5.301, 2.178, 23.099], [7.8, 6.443, 14.836], [3.551, 0.885, 23.464], [5.348, 4.884, 17.883], [7.052, 10.016, 21.996], [0.053, 4.771, 22.013], [1.8, 3.653, 21.717], [5.251, 0.985, 19.399], [7.05, 3.325, 23.533], [8.8, 2.178, 23.102], [8.803, 3.656, 21.72], [7.275, 1.031, 15.128], [3.667, 3.814, 17.185], [7.01, 10.228, 19.8], [7.052, 8.58, 23.53], [1.796, 0.93, 21.512], [8.807, 6.184, 21.532], [8.8, 0.931, 21.513], [1.805, 8.9, 21.709], [7.805, 8.956, 15.879], [0.051, 3.325, 23.535], [5.301, 0.927, 21.512], [8.651, 4.963, 17.716], [3.553, 4.768, 22.006], [1.954, 1.104, 19.457], [8.731, 10.234, 17.962], [5.235, 6.159, 19.423], [3.554, 8.582, 23.528], [1.962, 6.11, 19.338], [7.023, 3.688, 17.877], [8.677, 6.191, 19.323], [0.093, 10.139, 19.871], [3.57, 4.974, 19.968], [5.304, 7.432, 23.108], [3.694, 7.229, 18.796], [3.576, 10.356, 19.975], [7.089, 4.926, 19.828], [7.05, 0.884, 23.468], [3.556, 6.137, 23.481], [3.279, 9.566, 15.574], [5.28, 10.285, 17.728], [3.597, 2.201, 18.987], [3.554, 10.016, 21.992], [3.691, 4.937, 15.556], [9.119, 7.741, 18.118], [7.054, 6.137, 23.486], [6.828, 7.435, 19.237], [8.804, 8.903, 21.718], [2.477, 2.334, 16.602], [8.682, 1.179, 19.376], [5.303, 3.652, 21.714], [0.061, 6.138, 23.489], [1.8, 2.178, 23.1], [1.243, 7.504, 17.985], [8.835, 0.413, 16.025], [6.947, 8.898, 17.864], [5.778, 7.699, 16.634], [0.055, 10.018, 21.994], [0.048, 0.883, 23.469], [8.806, 7.435, 23.114], [3.621, 0.609, 16.57], [7.053, 4.77, 22.011], [-0.11, 9.419, 16.112], [3.551, 3.326, 23.53], [0.058, 8.581, 23.528], [1.493, 6.733, 14.946], [5.156, 10.239, 12.932], [1.599, 3.621, 11.698], [2.376, 5.202, 13.729], [8.492, 2.181, 17.523], [0.081, 3.437, 17.29], [6.126, 2.263, 15.383], [7.97, 4.736, 14.486], [7.682, 4.272, 12.834], [10.216, 1.763, 15.587], [2.01, 4.816, 17.822], [6.668, 7.805, 15.073], [10.252, 2.834, 14.239], [1.932, 10.447, 17.836], [6.895, 2.295, 19.436], [3.362, 7.506, 16.403], [9.848, 7.175, 15.688], [9.735, 4.413, 14.839], [0.119, 2.119, 19.205], [6.987, 3.794, 15.625]]}, "run_times": ["melt and quench of 2 cells with the learned potential PET-MAD, 64 runs (164 atoms): 2,289 to 4,539 s each on 4 vCPUs (AMD EPYC, Intel Xeon).", "r²SCAN relaxation, 128 runs (164 atoms): 127 to 995 s each on 16 vCPUs (AMD EPYC, Intel Xeon).", "HSE06 single point, 4 runs (164 atoms): 463 to 758 s each on 16 vCPUs (AMD EPYC)."]}